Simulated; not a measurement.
{"formula": "Ca2Mg12In7", "space_group": "P-3", "property": "electric field gradients and quadrupole couplings", "method": {"name": "r²SCAN", "program": "dft", "known_error": "In our tests on 74 crystals, 83 quadrupole couplings of various elements lay typically 10% from the measured ones, and within 25% four times in five, though small ones can be far off."}, "notes": ["The gradients are for atoms at rest. Vzz is the tensor's principal value of largest size. A coupling is the size of eQVzz/h, for the isotope's tabulated quadrupole moment Q (Stone, IAEA, INDC(NDS)-0833, 2021). A site's number counts its element's sites in the structure's order.", "Spin–orbit coupling is left out, which can move the gradients at and beside In. In our tests it moved some heavy elements' by next to nothing, and Bi's in Bi₂Se₃ by over half."], "caution": "Some of these results are doubtful; see the notes after them.", "values": {"sites": {"Ca": {"Vzz_1e21_V_per_m2": -0.58, "asymmetry": 0.0, "isotope": "43Ca", "quadrupole_coupling_size_MHz": 0.575, "highest_NQR_line_MHz": 0.123}, "Mg1": {"Vzz_1e21_V_per_m2": 0.75, "asymmetry": 0.11, "isotope": "25Mg", "quadrupole_coupling_size_MHz": 3.63, "highest_NQR_line_MHz": 1.09}, "Mg2": {"Vzz_1e21_V_per_m2": 0.85, "asymmetry": 0.44, "isotope": "25Mg", "quadrupole_coupling_size_MHz": 4.1, "highest_NQR_line_MHz": 1.19}, "In1": {"Vzz_1e21_V_per_m2": 18.2, "asymmetry": 0.0, "Vzz_axis": "along c", "isotope": "115In", "quadrupole_coupling_size_MHz": 340, "highest_NQR_line_MHz": 56.6}, "In2": {"Vzz_1e21_V_per_m2": 14.3, "asymmetry": 0.16, "Vzz_axis": "along c", "isotope": "115In", "quadrupole_coupling_size_MHz": 267, "highest_NQR_line_MHz": 44.4}}}, "structure": {"cell": {"a": 12.62, "c": 3.652}, "sites": [["Ca", "2d", "1/3", "2/3", 0.2413], ["Mg", "6g", 0.0689, 0.4489, 0.7492], ["Mg", "6g", 0.0849, 0.2495, 0.2515], ["In", "1a", 0, 0, 0], ["In", "6g", 0.136, 0.7101, 0.7436]], "relaxed_in": "r²SCAN", "starting_structure": "a calculated one from the Alexandria database"}, "ground_state": {"method": "r²SCAN", "program": "dft", "energy_above_hull_meV_per_atom": 14, "magnetic_order": "none"}, "notes_on_the_results": {"notes": ["By Löwdin's projections, In1's p orbital along the axis of Vzz holds 0.87 electrons, and the two across it 1.32 each on average; In2's p orbital along the axis of Vzz holds 0.90 electrons, and the two across it 1.30 each on average. These counts move charge from anions to cations, so they compare only between sites with like neighbours, and to about 0.03 electron. In our tests such counts followed large changes of a gradient, but not always those of about 10%.", "At Ca, Mg1 and Mg2, a coarser mesh of k-points may change the gradient by up to a quarter, or by 0.04 × 10²¹ V/m² where it is small."]}, "run_times": {"this_property": ["r²SCAN single point with electric field gradients, 2 runs (21 atoms): 12 s (224 k-points) and 30 s (425 k-points) on 16 vCPUs (AMD EPYC).", "r²SCAN single point (21 atoms, 224 k-points): 29 s on 16 vCPUs (Intel Xeon).", "Together these used 19 vCPU-minutes."]}}